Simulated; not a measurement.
{"formula": "CsRbBr2", "space_group": "P4/mmm", "property": "relaxed structure and formation energy", "method": {"name": "r²SCAN+rVV10", "program": "dft"}, "notes": ["A learned potential took the relaxation's first steps, and DFT finished it. No distortion of lower symmetry was looked for, except any that an order of spins or orbitals brings, so the crystal may be unstable against one.", "The hull is built from a list of measured and predicted phases of these elements, in the same method. Most of those were relaxed by a learned potential and then loosely by DFT, which in a few left the potential's cell as it was.", "A label such as Br1 counts that element's sites, in the structure's order.", "The formation energy is relative to bcc Cs, bcc Rb and solid Br₂.", "The gap of a halide in r²SCAN+rVV10 is typically 25 to 35% too narrow, by our tests."], "caution": "Some of these results are doubtful; see the notes after them.", "structure": {"cell": {"a": 4.991, "c": 7.059}, "sites": [["Cs", "1a", 0, 0, 0], ["Rb", "1d", 0.5, 0.5, 0.5], ["Br", "1b", 0, 0, 0.5], ["Br", "1c", 0.5, 0.5, 0]], "relaxed_in": "r²SCAN+rVV10", "before_relaxation": {"source": "a calculated one from the Open Quantum Materials Database", "space_group": "P4/mmm", "cell": {"a": 5.054, "c": 7.129}, "sites": [["Cs", "1a", 0, 0, 0], ["Rb", "1d", 0.5, 0.5, 0.5], ["Br", "1b", 0, 0, 0.5], ["Br", "1c", 0.5, 0.5, 0]]}}, "values": {"formation_energy_eV_per_atom": -1.986, "energy_above_hull_meV_per_atom": 36, "cohesive_energy_eV_per_atom": 3.13, "band_gap_eV": 4.74, "gap_is_direct": true, "least_direct_gap_eV": 4.74, "density_g_per_cm3": 3.57, "volume_Å3_per_atom": 43.96, "magnetic_order": "none", "dimensions_of_bonding": 3, "is_polar": false, "nearest_neighbours_Å": {"Cs–Br": 3.53, "Rb–Br": 3.53}, "neighbours": {"Cs": "6 Br at 3.53 Å [CsBr₆ octahedron]", "Rb": "6 Br at 3.53 Å [RbBr₆ octahedron]", "Br1": "4 Rb at 3.53 Å and 2 Cs at 3.53 Å", "Br2": "4 Cs at 3.53 Å and 2 Rb at 3.53 Å"}, "lowest_mixture_of_other_formulas": [{"formula": "CsBr", "space_group": "Pm-3m", "share_of_atoms": 0.5, "formation_energy_eV_per_atom": -2.06, "structure_is_from": "the Materials Project"}, {"formula": "RbBr", "space_group": "Pm-3m", "share_of_atoms": 0.5, "formation_energy_eV_per_atom": -1.985, "structure_is_from": "the Materials Project"}], "energy_above_that_mixture_meV_per_atom": 36}, "notes_on_the_results": {"notes": ["Another structure of this formula, one from Alexandria in space group R-3m, lies 10 meV per atom below the crystal. That structure has a formation energy of −1.996 eV per atom and 44.3 Å³ per atom, and is listed with 4 atoms in its primitive cell. On its own mesh of k-points, that structure's gap is 4.8 eV in r²SCAN+rVV10.", "The RbBr in the mixture lies 3 meV per atom below its usual form, which is in space group Fm-3m (COD 9009737).", "No moments survive from a start with parallel spins.", "The band gap is direct, at Γ."], "on_the_method": {"known_error": "On compounds with a large volume per atom in our tests, it missed measured formation enthalpies by 0.06 eV per atom and volumes by 1.7% on average. Its competing phases and elements may have used any of our builds. Put on one zero, their energies agreed within 0.13 meV per atom in nine of ten, but about one magnetic run in fifty ended in another state."}}, "run_times": {"relaxation_and_ground_state": ["The learned potential PET-MAD, first guess at the structure, which DFT may not use (4 atoms): 10 s on 4 vCPUs (AMD EPYC).", "r²SCAN+rVV10 single point (4 atoms, 64 k-points, spin-polarised): 7 s on 4 vCPUs (Intel Xeon).", "r²SCAN+rVV10 relaxation, 2 runs (4 atoms): 6 s (64 k-points, 5 steps) and 9 s (216 k-points, 2 steps) on 4 vCPUs (Intel Xeon).", "r²SCAN+rVV10 single point with band energies, 4 runs (4 atoms, 64 k-points): from 5 s (bands at 5 k-points) to 9 s (bands at 58 k-points) on 4 vCPUs (Intel Xeon), summing to 25 s.", "Together these used 3.8 vCPU-minutes."]}}